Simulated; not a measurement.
{"formula": "CdZnTe2", "space_group": "Cm", "property": "Bader charges", "method": {"name": "r²SCAN+rVV10, with Bader's analysis of the density", "program": "our DFT code", "known_error": "In our tests on over 100 crystals, our DFT code's and VASP's mean charges of an element differed by 0.01 e in the median, and by about 0.3 e at most, in perchlorates, where our DFT code's match a calculation with all the electrons."}, "notes": ["A Bader charge is not an oxidation state: in a salt it's usually smaller, and in an alloy it also counts how the atoms share the space.", "Our own script averages the atoms' charges, and gives any maximum of the density on a bond between two like atoms of a non-metal or metalloid to those atoms.", "The values leave out spin–orbit coupling.", "The remaining notes are on the crystal's structure and ground state.", "The gap in r²SCAN+rVV10 is typically 20 to 30% too narrow, by our tests.", "With spin–orbit coupling a gap in r²SCAN+rVV10 is usually too narrow, so it needn't be nearer the real one than the gap without."], "structure": {"cell": {"a": 14.74, "b": 4.433, "c": 7.747, "beta": 99.74}, "sites": [["Cd", "2a", 0, 0, 0], ["Cd", "2a", 0.2449, 0, 0.7371], ["Zn", "2a", 0.4938, 0, 0.4858], ["Zn", "2a", 0.7488, 0, 0.2468], ["Te", "2a", 0.1938, 0, 0.0712], ["Te", "2a", 0.4383, 0, 0.7911], ["Te", "2a", 0.6753, 0, 0.5347], ["Te", "2a", 0.9306, 0, 0.3174]], "relaxed_in": "r²SCAN+rVV10", "starting_structure": "a calculated one from the Alexandria database"}, "values": {"mean_charges_e": {"Cd": 0.59, "Zn": 0.61, "Te": -0.6}, "mean_basin_volumes_Å3": {"Cd": 24.1, "Zn": 17.1, "Te": 41.7}}, "ground_state": {"method": "r²SCAN+rVV10", "program": "our DFT code", "energy_above_hull_meV_per_atom": 8, "magnetic_order": "none"}, "run_times": {"this_property": ["Our DFT code, r²SCAN+rVV10 single point with Bader charges (8 atoms, 160 k-points): 37 s on 4 vCPUs (AMD EPYC)."]}}